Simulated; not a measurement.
{"formula": "NbOI2", "space_group": "C2", "property": "spin–orbit splittings at the band edges", "method": {"name": "r²SCAN with spin–orbit coupling", "program": "dft", "known_error": "In our tests on 11 semiconductors with no atom heavier than tellurium, r²SCAN's split-off energies were typically 5% under the measured ones (in Carrier and Wei, arXiv:cond-mat/0403409), while its gaps are usually too narrow, and its spin splittings have had only one test against measurement (Sakano et al., arXiv:1205.3005)."}, "notes": ["The bands, and so the gap, were made self-consistent with spin–orbit coupling, with no atom moved.", "Coordinates of k are in the reciprocal axes of the conventional cell."], "caution": "The crystal's structure or ground state is in some doubt; see the notes after the results.", "values": {"r²SCAN_gap_without_the_coupling_eV": 1.06, "r²SCAN_gap_with_the_coupling_eV": 1.01, "valence_top_at": "near k = (0.89, 0, −0.03)", "conduction_bottom_at": "near k = (0.89, 0, −0.49)", "valence_spin_splitting_meV": 13, "valence_spin_splitting_coefficient_α_eV_Å": 0.15, "conduction_spin_splitting_meV": 8, "conduction_spin_splitting_coefficient_α_eV_Å": 0.09}, "measured": ["Measured on NbI2O (C2): optical gap 1.74 eV (nanostructure, 100 nm, optical absorption)."], "structure": {"cell": {"a": 15.341, "b": 3.898, "c": 7.527, "beta": 105.36}, "sites": [["Nb", "4c", 0.0005, 0, 0.2924], ["O", "4c", 0.0008, 0.4703, 0.2877], ["I", "4c", 0.1275, 0.9622, 0.0677], ["I", "4c", 0.1546, 0.9665, 0.5856]], "relaxed_in": "r²SCAN+rVV10", "starting_structure": "a calculated one from the Materials Project"}, "ground_state": {"method": "r²SCAN+rVV10", "program": "dft", "energy_above_hull_meV_per_atom": 0, "magnetic_order": "none"}, "notes_on_the_results": {"notes": ["Without the coupling, neither edge is a threefold level that lies clear of the other bands, so no split-off energy is given.", "Spins at the valence edge: the band's two branches lie 13 meV apart. The edge lies 0.058 Å⁻¹ from the zone-boundary point k = (1, 0, 0), where time reversal makes them meet, and 2.5 meV higher than the band there. Near that point they part by 2αk, with a linear coefficient α of 0.15 eV Å roughly along [1 0 3] and next to nothing across it. The spins keep mostly to one axis, roughly along [0 0 1]. Their component along it makes up 100% of their squared length, with each direction of k weighted by its splitting squared. Rashba's pattern makes up 5% of the spins' squared length, with the same weights.", "Spins at the conduction edge: the band's two branches lie 8.1 meV apart. The edge lies 0.046 Å⁻¹ from the zone-boundary point k = (1, 0, −0.5), where time reversal makes them meet, and 2.5 meV lower than the band there. Near that point they part by 2αk, with a linear coefficient α of 0.09 eV Å along [3 0 1] and next to nothing across it. The spins keep mostly to one axis, along [2 0 −3]. Their component along it makes up 97% of their squared length, with each direction of k weighted by its splitting squared. Rashba's pattern makes up 30% of the spins' squared length, with the same weights.", "The remaining notes are on the crystal's structure and ground state.", "At its size, the gap in r²SCAN+rVV10 is typically 20 to 40% too narrow, by our tests, and can be under half the real one."]}, "run_times": {"this_property": ["r²SCAN single point, 2 runs (8 atoms): 10 s (48 k-points) and 25 s (200 k-points) on 4 vCPUs (AMD EPYC).", "r²SCAN single point with band energies, 3 runs (8 atoms, 48 k-points): from 15 s (bands at 10 k-points) to 37 s (bands at 109 k-points) on 4 vCPUs (AMD EPYC), summing to 76 s.", "r²SCAN+SOC single point with band energies (8 atoms, 48 k-points, with a search for the band edges over many further k-points): 47 s on 16 vCPUs (AMD EPYC).", "Together these used 20 vCPU-minutes."]}}